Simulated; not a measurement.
{"step": "WH(Cp)* → W(Cp)* + H*", "abbreviations": {"Cp": "cyclopentadienyl, C5H5"}, "face": "W(110)", "about": "Part of a network of reactions for the thermal atomic layer deposition of W on itself. The slab was cut from the crystal at rev-vdW-DF2's lattice (a = 3.172 Å), and is 6.7 Å thick, with its lowest 50% of atoms held. In rev-vdW-DF2's tests of this slab with Cl, CO and an adatom, a finer k-mesh than the energies' moved an energy of adsorption by up to 0.04 eV (2.1%), a wider cell (where the site was the same) by 0.010 eV (0.5%), and more held layers by 0.02 eV (0.8%), where the percentages are of those energies' mean size.", "method": "Plane-wave PAW DFT in our DFT code. rev-vdW-DF2 made the structures and vibrations, from starts that learned potentials proposed, and r²SCAN+rVV10, optB88-vdW and RPBE are single points on those structures. optB88-vdW is close kin to rev-vdW-DF2, so their agreement shows little, and RPBE has no dispersion, so it binds large fragments too weakly. A star marks what is adsorbed. Each fragment is alone in its cell on a clean face, where a film that grows is crowded and rough. Energies are electronic, with no zero-point energy unless they say so. The slab is W64, with its lowest 32 atoms held, in a cell of 1.14 nm² by 25 Å, with a dipole correction. Its k-mesh is 3×3 for structures and 3×3 for energies, which are extrapolated from a Gaussian smearing of 0.2 eV. Each energy had a search for lower electronic states. rev-vdW-DF2's also tested for a magnet, and the other methods have spin only where it found one. Wavenumbers are with the slab held still, so by the reduced mass the stretch of a bond to one of its atoms is too low, by up to about half where that atom is much the lighter. Reactants and products are each at their lowest found, and apart, from runs that aren't among those timed here. Atoms count as bonded within 1.22 times the sum of their covalent radii plus 0.1 Å, and hollows of different stacking aren't told apart.", "search": "The learned potential PET-MAD began 18 scans and 40 guesses with the bonds half made, and refined the lowest, which it also tried at 24 other places. Another learned potential climbed from 32 copies of the lowest tops. DFT tried 4 of the lowest paths, and a lower one may exist. Moves between sites and conformers are taken to be faster than the step. One calculator jumped between all these structures, which is the likely cause of any warning on its trajectory's energy.", "known_errors": ["Against 15 barriers of small molecules on Ru, Rh, Ir and NiAl, derived from measurements (three are those of functionals that match molecular beams, one of them RPBE), the mean absolute error was 0.41 eV (46% of the mean size) in rev-vdW-DF2, 0.50 (55%) in r²SCAN+rVV10, 0.35 (39%) in optB88-vdW and 0.16 (18%) in RPBE. On average rev-vdW-DF2 put the 7 from the gas 0.56 eV (77%) too low, the 5 splittings on the surface 0.29 eV (31%) too low and the 3 recombinations 0.28 eV (22%) too high. In rev-vdW-DF2, 29 differences between them of over 0.2 eV (0.87 on average) were 58% off, and 86% had the right sign. So rev-vdW-DF2 missed our pass mark (0.2 eV and 25%, with differences under 50% off and 85% right in sign). RPBE met it. Trends between faces are barely tested. No measured case had a halogen, a precursor or a large ligand, or was on Mo or a silicide.", "In all 26 whole reactions that were checked against tabulated enthalpies (of metal halides, carbonyls and RuO₄), all four methods put the way from the gaseous precursor to the film too far uphill, by a mean 1.6 to 1.9 eV a molecule (47% to 57% of the mean size). Their spread doesn't show this error, and how it's shared among the steps is unknown.", "A random 162 steps were searched again on PET-MAD alone, about three times as hard and from another seed. In rev-vdW-DF2 its top was over 0.1 eV lower (about 14% of a typical barrier) in 24, and that much higher in 11. Only 10 of the lower ones were converged saddles that lead to the products, and those were at most 0.5 eV lower.", "As a test of the program alone, VASP made r²SCAN+rVV10 single points on the same structures for 1099 steps of smaller fragments without spin. Its barriers differed from our DFT code's by a mean 0.004 eV (0.6% of their mean size), and by at most 0.03."], "outcome": "The top is a saddle that was converged on DFT's forces, with a negative curvature along its mode. DFT relaxations from its two sides gave the structures before and after it. Those could stop at 0.05 eV/Å, so either may be a shelf and no true minimum.", "top_above_the_reactants_eV": {"rev-vdW-DF2": 0.52, "r²SCAN+rVV10": 0.52, "optB88-vdW": 0.51, "RPBE": 0.42, "range": "0.10 eV, 20% of their mean size (0.01 eV without RPBE)"}, "reaction_energy_eV": {"rev-vdW-DF2": 0.22, "r²SCAN+rVV10": 0.15, "optB88-vdW": 0.21, "RPBE": 0.05, "range": "0.17 eV, 108% of their mean size (0.07 eV without RPBE)", "signs": "agree"}, "rates": {"about": "By transition-state theory, at kT/h over the highest in free energy of the top and the two sides, with no tunnelling, diffusion or count of equivalent paths. Where two fragments meet, a constant is per site, and is to be multiplied by both coverages. The adsorbate's atoms vibrate harmonically on a rigid slab, with imaginary modes and those under 50 cm⁻¹ raised to that, which understates the entropy of what is loosely bound.", "°C": [200, 300, 400], "forward": {"rev-vdW-DF2_zero_point_change_to_the_top_eV": -0.05, "rev-vdW-DF2_prefactor_over_the_top_at_300_°C_per_s": "1.6e+13", "log10_rate_constant_per_s": {"rev-vdW-DF2": [8.1, 9.0, 9.7], "r²SCAN+rVV10": [8.1, 9.1, 9.7], "optB88-vdW": [8.3, 9.2, 9.8], "RPBE": [9.2, 9.9, 10.5], "range": [1.1, 0.9, 0.8], "range_without_RPBE": [0.2, 0.2, 0.1]}}, "backward": {"rev-vdW-DF2_zero_point_change_to_the_top_eV": -0.03, "rev-vdW-DF2_prefactor_over_the_top_at_300_°C_per_s": "7.9e+12", "log10_rate_constant_per_s": {"rev-vdW-DF2": [10.0, 10.6, 11.0], "r²SCAN+rVV10": [9.3, 9.9, 10.4], "optB88-vdW": [10.0, 10.6, 11.0], "RPBE": [9.3, 10.0, 10.5], "range": [0.7, 0.7, 0.6], "range_without_RPBE": [0.7, 0.7, 0.6]}}}, "in_rev-vdW-DF2": {"apart": {"WH(Cp)*": "W to 4 W; H to 1 W", "W(Cp)*": "W to 4 W", "H*": "H to 3 W"}, "along_the_path": {"before": {"eV_against_the_top_on_the_structures_mesh": -0.28, "parting_W1–H12_Å": 1.89, "bonded": "W to 4 W; H to 2 W"}, "top": {"eV_against_the_top_on_the_structures_mesh": 0.0, "parting_W1–H12_Å": 2.62, "bonded": "W to 4 W; H to 2 W"}, "after": {"eV_against_the_top_on_the_structures_mesh": -0.22, "parting_W1–H12_Å": 3.46, "bonded": "W to 4 W; H to 3 W"}}, "at_the_top": {"bonds_to_the_slab_Å": {"W1–W(s)": [2.53, 2.56, 2.74, 3.0], "H12–W(s)": [1.86, 2.0]}, "own_bonds_Å": {"W1–C2": 2.33, "W1–C4": 2.38, "C2–C4": 1.43, "W1–C6": 2.45, "C4–C6": 1.42, "W1–C8": 2.43, "C6–C8": 1.42, "W1–C10": 2.35, "C2–C10": 1.43, "C8–C10": 1.43}, "bader_charge_e": -0.29, "bader_charges_e": {"W1": 0.47, "C2": -0.17, "C4": -0.15, "C6": -0.11, "C8": -0.12, "C10": -0.15}, "work_function_eV": {"clean": 5.02, "with_it": 4.42}, "d_band_centre_of_the_bonded_atoms_when_clean_eV": 0.0, "largest_move_of_a_slab_atom_Å": 0.13, "wavenumbers_cm-1": "300i 35 49 54 78 116 145 282 299 303 570 576 773 778 784 797 817 819 856 878 992 996 1044 1050 1104 1242 1334 1347 1407 1412 1419 3135 3136 3146 3153 3160", "structure_Å": "W1 0.00 0.00 1.93; C2 0.01 0.71 4.14; H3 0.49 1.66 4.38; C4 0.63 -0.58 4.15; H5 1.67 -0.78 4.37; C6 -0.35 -1.54 3.80; H7 -0.18 -2.61 3.69; C8 -1.58 -0.86 3.56; H9 -2.51 -1.33 3.26; C10 -1.36 0.53 3.77; H11 -2.12 1.31 3.70; H12 2.30 1.13 1.39; W(s) -0.87 -1.46 0.01; W(s) -1.72 1.15 0.13; W(s) 1.86 -1.44 0.06; W(s) 1.06 1.26 0.01; W(s) 3.77 1.15 0.03"}}, "run_times": ["a search for a fragment's poses with the learned potential PET-MAD (76 atoms): 429 s on 16 vCPUs (AMD EPYC).", "a search for a step's saddles with the learned potential PET-MAD (76 atoms): 865 s on 16 vCPUs (AMD EPYC).", "rev-vdW-DF2 search for a saddle and its ends in our DFT code, with the learned potential PET-MAD choosing the steps, 2 runs (76 atoms): 1,160 to 4,351 s each on 16 vCPUs (AMD EPYC).", "rev-vdW-DF2 relaxation of a slab in our DFT code (64 atoms): 78 s on 16 vCPUs (Intel Xeon).", "rev-vdW-DF2 single point on a slab in our DFT code, with a search for lower electronic states, 3 runs (64 to 76 atoms): 122 to 538 s each on 16 vCPUs (AMD EPYC, Intel Xeon).", "r²SCAN+rVV10 single point on a slab in our DFT code, with a search for lower electronic states, 2 runs (64 to 76 atoms): 151 to 229 s each on 16 vCPUs (AMD EPYC, Intel Xeon).", "optB88-vdW single point on a slab in our DFT code, with a search for lower electronic states, 2 runs (64 to 76 atoms): 45 to 104 s each on 16 vCPUs (AMD EPYC, Intel Xeon).", "RPBE single point on a slab in our DFT code, with a search for lower electronic states, 2 runs (64 to 76 atoms): 29 to 85 s each on 16 vCPUs (AMD EPYC, Intel Xeon).", "searches for saddles and their ends with a learned potential, and not DFT (76 atoms): 6 s on one shared H100.", "rev-vdW-DF2 force constants of an adsorbate by finite differences in our DFT code, 2 runs (76 atoms): 1,027 to 1,120 s each on 16 vCPUs (AMD EPYC)."]}